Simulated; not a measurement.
{"formula": "BaScMg4", "space_group": "F-43m", "property": "plasma frequency and Fermi velocity", "method": {"name": "r²SCAN", "program": "The DFT code and BoltzTraP2 26.3.1", "known_error": "In our tests on 28 metals, its plasma frequencies missed the measured ones by 13% in the median and were mostly too high, most of all in the magnets Fe and FeSn, at 1.7 and 2.6 times the measured."}, "notes": ["BoltzTraP2 interpolated the bands from 120 irreducible k-points. The sums over the Fermi surface are at 300 K, without spin–orbit coupling. The plasma frequency is Drude's, unscreened. All electrons are taken to have one mean free path λ, which isn't calculated. Correlations that make electrons heavier are left out."], "values": {"plasma_frequency_eV": 3.16, "rms_fermi_velocity_1e5_m_per_s": 3.96, "resistivity_times_mean_free_path_1e-16_ohm_m2": 20.5}, "structure": {"cell": {"a": 8.76}, "sites": [["Ba", "4a", 0, 0, 0], ["Sc", "4c", 0.25, 0.25, 0.25], ["Mg", "16e", 0.6236, 0.6236, 0.6236]], "relaxed_in": "r²SCAN", "starting_structure": "a calculated one from the Alexandria database"}, "ground_state": {"method": "r²SCAN", "program": "dft", "energy_above_hull_meV_per_atom": 102, "magnetic_order": "none"}, "notes_on_the_results": {"notes": ["On their own k-mesh, these sums have 0.68 states per eV and atom at the Fermi level."]}, "run_times": {"this_property": ["r²SCAN single point with band energies, 3 runs (6 atoms, 7×7×7 k-mesh): from 14 s (bands at 22 k-points) to 21 s (bands at 120 k-points) on 4 vCPUs (Intel Xeon), summing to 55 s.", "r²SCAN single point with band energies, 2 runs (6 atoms, 7×7×7 k-mesh, bands at 320 k-points): 7 to 12 s each on 16 vCPUs.", "BoltzTraP2, band interpolation and Boltzmann transport, 3 runs (6 atoms): from 3 s (5 bands, 22 irreducible k-points) to 3 s (6 bands, 120 irreducible k-points) on 4 vCPUs (Intel Xeon), summing to 9 s.", "Together these used 9.3 vCPU-minutes."]}}